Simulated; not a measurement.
{"formula": "C14H11F6N2OP", "space_group": "P-1", "property": "spin–orbit splittings at the band edges", "method": {"name": "r²SCAN with spin–orbit coupling", "program": "dft", "known_error": "In our tests on 11 semiconductors with no atom heavier than tellurium, r²SCAN's split-off energies were typically 5% under the measured ones (in Carrier and Wei, arXiv:cond-mat/0403409), while its gaps are usually too narrow, and its spin splittings have had only one test against measurement (Sakano et al., arXiv:1205.3005)."}, "notes": ["The bands, and so the gap, were made self-consistent with spin–orbit coupling, with no atom moved.", "The crystal has an inversion, which with time reversal keeps every level twofold, so no band's spins are split.", "Coordinates of k are in the reciprocal axes of the conventional cell.", "The remaining notes are on the crystal's structure and ground state.", "In a crystal of molecules, the gap in r²SCAN+rVV10 was typically 35 to 45% narrower than by G₀W₀ in our tests."], "values": {"r²SCAN_gap_without_the_coupling_eV": 2.27, "r²SCAN_gap_with_the_coupling_eV": 2.27, "valence_top_at": "zone-boundary point k = (0.5, 0, 0)", "conduction_bottom_at": "zone-boundary point k = (0.5, 0, −0.5)", "valence_spin_splitting_meV": 0, "valence_spin_splitting_coefficient_α_eV_Å": 0, "conduction_spin_splitting_meV": 0, "conduction_spin_splitting_coefficient_α_eV_Å": 0}, "structure": {"cell": {"a": 8.091, "b": 8.436, "c": 11.567, "alpha": 93.36, "beta": 110.82, "gamma": 106.87}, "sites": [["C", "2i", 0.0158, 0.2777, 0.2071], ["C", "2i", 0.1268, 0.2392, 0.3128], ["C", "2i", 0.146, 0.9287, 0.6554], ["C", "2i", 0.2627, 0.8764, 0.7647], ["C", "2i", 0.2794, 0.7176, 0.9283], ["C", "2i", 0.2803, 0.5764, 0.5737], ["C", "2i", 0.3316, 0.301, 0.3543], ["C", "2i", 0.361, 0.7118, 0.5259], ["C", "2i", 0.392, 0.4997, 0.6555], ["C", "2i", 0.4156, 0.4406, 0.3097], ["C", "2i", 0.4457, 0.2259, 0.4376], ["C", "2i", 0.4399, 0.138, 0.1008], ["C", "2i", 0.4557, 0.9238, 0.8013], ["C", "2i", 0.4688, 0.7578, 0.963], ["H", "2i", 0.0684, 0.3495, 0.1463], ["H", "2i", 0.1213, 0.1068, 0.4611], ["H", "2i", 0.1299, 0.5288, 0.5471], ["H", "2i", 0.201, 0.6393, 0.9743], ["H", "2i", 0.2739, 0.7696, 0.4604], ["H", "2i", 0.2902, 0.1054, 0.0736], ["H", "2i", 0.3285, 0.3918, 0.6904], ["H", "2i", 0.3313, 0.5061, 0.2505], ["H", "2i", 0.3853, 0.1184, 0.4739], ["H", "2i", 0.4541, 0.2921, 0.9596], ["H", "2i", 0.4808, 0.9941, 0.2508], ["P", "2i", 0.0011, 0.2464, 0.85], ["O", "2i", 0.217, 0.0266, 0.5978], ["N", "2i", 0.0434, 0.1414, 0.3808], ["N", "2i", 0.1763, 0.7736, 0.8286], ["F", "2i", 0.0731, 0.3663, 0.7618], ["F", "2i", 0.0707, 0.8712, 0.0607], ["F", "2i", 0.1247, 0.6396, 0.1375], ["F", "2i", 0.1287, 0.1345, 0.8389], ["F", "2i", 0.1757, 0.3664, 0.9742], ["F", "2i", 0.1726, 0.8749, 0.2722]], "relaxed_in": "r²SCAN+rVV10", "starting_structure": "a measured one from the Crystallography Open Database"}, "ground_state": {"method": "r²SCAN+rVV10", "program": "dft", "energy_above_hull_meV_per_atom": 190, "magnetic_order": "none"}, "notes_on_the_results": {"notes": ["Without the coupling, neither edge is a threefold level that lies clear of the other bands, so no split-off energy is given.", "The remaining notes are on the crystal's structure and ground state.", "Its volume ends 7% smaller than in the measured structure from which it began. The calculation leaves out thermal and zero-point expansion."]}, "run_times": {"this_property": ["r²SCAN single point, 2 runs (70 atoms): 15 s (18 k-points) and 41 s (60 k-points) on 16 vCPUs (Intel Xeon).", "r²SCAN single point with band energies, 3 runs (70 atoms, 18 k-points): from 36 s (bands at 15 k-points) to 63 s (bands at 59 k-points) on 16 vCPUs (Intel Xeon), summing to 2.5 min.", "r²SCAN+SOC single point with band energies (70 atoms, 18 k-points, with a search for the band edges over many further k-points): 55 s on 16 vCPUs (Intel Xeon).", "Together these used 69 vCPU-minutes."]}}